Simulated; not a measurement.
{"formula": "MnRhSb", "space_group": "F-43m", "property": "surface energy and work function", "of": {"face": "(1 0 0)", "termination": "half a plane of Rh, with MnSb at 1.52 Å beneath it as cut"}, "method": {"name": "r²SCAN on a slab", "program": "dft", "known_error": "In our r²SCAN tests on four faces of Fe and Ni, work functions were 0.25 to 1.0 eV too low, and Fe's mean surface energy matched measurement; other magnets' are untested."}, "notes": ["The slab was started in the crystal's magnetic order, and no other was tried at the face.", "The surface stress is rough: in our test on one face of a metal, it went from 0.8 to 1.9 N/m with the mesh and the thickness.", "The moments are sizes, for each element's outermost atoms, however deep those lie. Each is within a sphere whose radius is about 0.4 of its atom's shortest bond, so a change in that bond at the face changes the value by that alone.", "The cut leaves half of one plane on each side, and a face that ends in a whole plane can have very different values.", "The cut breaks 10.7 Mn–Rh (2.64 Å), 10.7 Mn–Sb (3.05 Å) and 10.7 Rh–Sb (2.64 Å) bonds per nm², for the two new faces together.", "The slab is bare and stoichiometric. A learned potential (PET-OMat) chose its cut and starting positions, from which r²SCAN relaxed it. A reconstruction may have been missed, and no other thickness was tried.", "The values leave out spin–orbit coupling.", "The remaining notes are on the crystal's structure and ground state.", "A real form can lie above another if it is made at high pressure or temperature. DFT can also misrank two forms, as r²SCAN puts rutile above anatase, and hcp Co above bcc.", "r²SCAN can give a metal moments that are too large, or that the real one lacks, and can choose the wrong order.", "r²SCAN's large moments on Mn made several metals' volumes over 5% too large in our tests."], "caution": "The crystal's structure or ground state is in some doubt; see the notes after the results.", "values": {"surface_energy_J_per_m2": 1.39, "work_function_eV": 4.14, "tensile_surface_stress_averaged_over_directions_N_per_m": 1.0, "outer_atoms_move_out_from_slab_middle_A": {"Rh": -0.2}, "moment_within_spheres_of_topmost_atoms_μB": {"Mn": 4.05}, "their_moment_within_spheres_in_the_crystal_μB": {"Mn": 3.94}}, "structure": {"cell": {"a": 6.101}, "sites": [["Mn", "4a", 0, 0, 0], ["Rh", "4c", 0.25, 0.25, 0.25], ["Sb", "4b", 0.5, 0.5, 0.5]], "relaxed_in": "r²SCAN", "starting_structure": "a measured one from the Crystallography Open Database", "slab": {"atoms": 24, "thickness_A": 12.2, "surface_cell": {"a": 6.1, "b": 6.1, "gamma": 90.0}}}, "ground_state": {"method": "r²SCAN", "program": "dft", "energy_above_hull_meV_per_atom": 27, "magnetic_order": "ferromagnetic", "kind_of_order_is_decided_in_this_method": false}, "notes_on_the_results": {"notes": ["Another cut of this face gives 1.41 J/m², as the mean of its two sides.", "Another cut of this face gives 1.4 J/m², as the mean of its two sides.", "The remaining notes are on the crystal's structure and ground state.", "The crystal lies 27 meV per atom above another structure of this formula, one built by analogy with a form of MnCoSb, in space group Fm-3m.", "The magnetic order is undecided, since the lowest states are too close to rank with confidence."]}, "run_times": {"this_property": ["The learned potential PET-OMat, first guess at the structure, which DFT may not use (3 atoms): 7 s on 4 vCPUs (AMD EPYC).", "The learned potential PET-OMat, screening and relaxations of candidate slabs, 3 runs (at most 96 atoms): from 26 s (1 face) to 68 s (7 faces) on 16 vCPUs (AMD EPYC), summing to 2.0 min.", "r²SCAN relaxation in a fixed cell, 5 runs (spin-polarised, cell with vacuum): from 21 s (12 atoms, 81 k-points, 4 steps) to 71 s (24 atoms, 45 k-points, 5 steps) on 16 vCPUs (AMD EPYC), summing to 3.8 min.", "r²SCAN single point, 7 runs (spin-polarised): from 24 s (12 atoms, 169 k-points, cell with vacuum) to 1.7 min (6 atoms, 2,002 k-points) on 16 vCPUs (AMD EPYC), summing to 6.6 min.", "r²SCAN single point, 3 runs (3 atoms, spin-polarised): from 79 s (3,211 k-points) to 2.5 min (3,627 k-points) on 4 vCPUs (AMD EPYC), summing to 5.3 min.", "Together these used 3.7 vCPU-hours.", "These runs were for 5 cuts of its faces together."]}}